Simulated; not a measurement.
{"formula": "BaGaSnH", "space_group": "P3m1", "property": "point defect", "of": {"defect": "interstitial Sn"}, "method": {"name": "HSE06 supercell at one k-point, with the atoms held where r²SCAN left them after a search in PBEsol, and corrected for its size", "program": "VASP 6.6.1, with our DFT code for the band gap and the permittivities, and pydefect 0.10.1 for the correction"}, "notes": ["Charges from +4 to −2 were calculated, in a supercell of 48 atoms whose images lie 10.6 Å apart. There, at one mean-value k-point, away from Γ, VASP relaxed 40 defect structures with PBEsol, and then, with r²SCAN, the best at each charge that the defect held. A relaxation stops, often at its first step in the second functional, once it is predicted to gain under 4 meV more in the first or 8 meV in the second, and that gain is counted. One that runs out of steps may have up to 50 meV left. The size correction (after Kumagai and Oba) uses a static permittivity of 16 to 22 by axis. Across a direct gap of only 0.55 eV that permittivity may be too large, and so the correction too small.", "The remaining notes are on the crystal's structure and ground state.", "With spin–orbit coupling a gap in r²SCAN is usually too narrow, so it needn't be nearer the real one than the gap without."], "caution": "Some of these results are doubtful; see the notes after them.", "values": {"host_band_gap_eV": 0.82}, "structure": {"cell": {"a": 4.561, "c": 5.387}, "sites": [["Ba", "1a", 0, 0, 0], ["Ga", "1b", "1/3", "2/3", 0.4172], ["Sn", "1c", "2/3", "1/3", 0.5419], ["H", "1b", "1/3", "2/3", 0.0985]], "relaxed_in": "r²SCAN", "starting_structure": "a calculated one from the Materials Project"}, "ground_state": {"method": "r²SCAN", "program": "our DFT code", "energy_above_hull_meV_per_atom": 0, "magnetic_order": "none"}, "notes_on_the_results": {"notes": ["VASP then ran HSE06 on seven of the defect's structures and on the perfect cell, with the atoms held. Those are the states that were stable in r²SCAN or might become so, and the hybrid hasn't tested any other charge. The valence-band top is the perfect cell's highest level, moved by r²SCAN's step from its k-point to the true top, and the gap of 0.8 eV is HSE06's by our DFT code. These values leave out spin–orbit coupling, which narrows the ground state's gap by 0.13 eV.", "The study in r²SCAN has these doubts. At a charge of +4, but for the move of the valence-band top to HSE06's, holes are bound hardly more deeply than in the perfect crystal, if at all, and may lie on the host. So that charge isn't counted. A separate search, for the crystal's doping limits, found this defect lower, with a formation energy at the valence-band top of 5.13 eV at a charge of −1. So which charges are stable isn't settled, nor is any level or energy that this undercuts. Whether a charge more positive than +2 is stable isn't known, since that turns on an energy that this method can't give. The hybrid ran only on its structures, so a level beside a charge of +4, +2, +1, 0 and −1 isn't settled here either.", "A carrier is widely spread in the hybrid. In so small a cell its exchange with itself and the size correction then make its level too deep, so that isn't settled.", "As the Fermi level rises through the gap, the defect's charge seems to go from +4 to +2, then +1, then 0. (+4/+2) isn't settled, and came out 0.14 eV above the valence-band top and 0.68 eV below the conduction-band bottom. It takes more than one electron at once, but there the charge +3 lies 0.04 eV higher, so near that a negative U isn't shown. (+2/+1) isn't settled, and came out 0.75 eV above the valence-band top and 0.07 eV below the conduction-band bottom. (+1/0) isn't settled: at a charge of 0, a further electron may well be held like the one before it, but this method can't show by how much. It isn't known whether the defect can turn negative.", "Counting from the valence-band top, the study from r²SCAN's energies, in the same gap, has (+4/+2) at 0.07 eV; (+2/+1) shallow, about 0.01 eV from the conduction-band bottom by a hydrogen-like model; (+1/0) shallow, under 0.01 eV from the conduction-band bottom by a hydrogen-like model. Not all of that study's levels are settled.", "At a charge of +2, it has 1 Ga at 2.69 Å, 3 Sn at 3.01 to 3.06 Å and 3 Ba at 3.22 to 3.25 Å, and one H atom has moved 3.0 Å away from it. At a charge of +1, with one unpaired electron, it has 1 Ga at 2.69 Å, 3 Sn at 3.01 to 3.04 Å and 3 Ba at 3.21 to 3.26 Å, and one H atom has moved 3.0 Å away from it. At a charge of +4, it has 1 Ga at 2.72 Å, 3 Sn at 2.97 to 3.02 Å and 3 Ba at 3.19 to 3.22 Å, and one H atom has moved 3.0 Å away from it.", "At a charge of +1 a carrier has a wide orbital, which in so small a cell gains up to 0.11 eV too much by exchange with itself, so it may be bound that much less.", "That near the valence-band top, and at so high a charge, (+4/+2) may not lie in the gap at all, given the error of the correction for the cell's size.", "These further numbers aren't settled. By HSE06's own states, at +4, +3, +2, +1, 0, −1 and −2, (+1/0) lies 0.17 eV inside the conduction band. The energy of so spread an electron depends on the cell. At its one k-point, the perfect crystal's lowest empty level lies 0.54 eV above the conduction-band bottom, and the electron gains up to 0.11 eV by exchange with itself.", "Each charge's spin was chosen at a k-point that splits degenerate levels, and in PBEsol unless another came close there, so a higher one may be the true one. Only its likeliest places were calculated, so a lower one may have been missed. At a charge of +2, +1 and +4 it has pushed one H so far that it may have taken that atom's site, and left that atom as the interstitial. The two may then cost less apart. Only the nearest neighbours are listed, so longer bonds may be left out.", "The remaining notes are on the crystal's structure and ground state.", "At its size, the gap in r²SCAN is typically 20 to 40% too narrow, by our tests, and can be under half the real one."], "on_the_method": {"known_error": "This sort of defect wasn't checked systematically, but donors' levels deeper than 0.1 eV were 0.3 eV from measured ones on average, and anion vacancies' 0.5 eV."}}, "run_times": {"this_property": ["Our DFT code, r²SCAN single point (4 atoms, 5×5×5 k-mesh): 6 s on 4 vCPUs (Intel Xeon).", "Our DFT code, HSE06 single point (4 atoms, 144 k-points): 18 s on 16 vCPUs (Intel Xeon).", "Our DFT code, r²SCAN single point with band energies (4 atoms, 243 k-points, bands at 4 k-points): 8 s on 4 vCPUs (Intel Xeon).", "Our DFT code, r²SCAN DFPT Γ-point phonons, permittivity and Born charges with their ground state (4 atoms, 448 k-points, 1,183-point k-mesh for the density and further k-points of its own for the field's response): 34 s on 16 vCPUs (AMD EPYC).", "pydefect, finite-size charge corrections, 43 runs: 2 to 4 s each on 4 vCPUs, summing to 1.7 min.", "Its runs, timed or not, include those on the perfect crystal, and the semilocal search for the defect's structures."]}}